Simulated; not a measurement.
{"formula": "Sr3Pd2Ag7", "space_group": "R-3m", "property": "electric field gradients and quadrupole couplings", "method": {"name": "r²SCAN", "program": "our DFT code", "known_error": "In our tests on 74 crystals, 83 quadrupole couplings of various elements lay typically 10% from the measured ones, and within 25% four times in five, though small ones can be far off."}, "notes": ["The gradients are for atoms at rest. Vzz is the tensor's principal value of largest size. A coupling is the size of eQVzz/h, for the isotope's tabulated quadrupole moment Q (Stone, IAEA, INDC(NDS)-0833, 2021). A site's number counts its element's sites in the structure's order.", "The gradient at Pd is what is left of large parts that cancel. In our repeats of gradients over 0.3 × 10²¹ V/m² that passed our other checks, our DFT code's and VASP's sizes differed by over a quarter at 3 of 36 sites of Pd and 12 of 55 of Pt."], "caution": "Some of these results are doubtful; see the notes after them.", "structure": {"cell": {"a": 5.69, "c": 28.12}, "sites": [["Sr", "3a", 0, 0, 0], ["Sr", "6c", 0, 0, 0.1394], ["Pd", "6c", 0, 0, 0.3329], ["Ag", "3b", 0, 0, 0.5], ["Ag", "18h", 0.1663, 0.8337, 0.2529]], "relaxed_in": "r²SCAN", "starting_structure": "a calculated one from the Alexandria database"}, "values": {"sites": {"Sr1": {"Vzz_1e21_V_per_m2": 8.1, "asymmetry": 0.0, "isotope": "87Sr", "quadrupole_coupling_size_MHz": 59.7, "highest_NQR_line_MHz": 9.96}, "Sr2": {"Vzz_1e21_V_per_m2": null}, "Pd": {"Vzz_1e21_V_per_m2": -4.44, "asymmetry": 0.0, "Vzz_axis": "along c", "isotope": "105Pd", "quadrupole_coupling_size_MHz": 70.9, "highest_NQR_line_MHz": 21.3}, "Ag1": {"Vzz_1e21_V_per_m2": -10.1, "asymmetry": 0.0}, "Ag2": {"Vzz_1e21_V_per_m2": 9.2, "asymmetry": 0.8}}}, "ground_state": {"method": "r²SCAN", "program": "our DFT code", "energy_above_hull_meV_per_atom": 55, "magnetic_order": "none"}, "notes_on_the_results": {"notes": ["In 10²¹ V/m², Vzz comes out as +0.19 (asymmetry 0.00) at Sr2. That isn't given as a value, since it changes much with the k-points.", "By Löwdin's projections, Pd's d orbitals hold 9.55 electrons, and dxy + dx²−y² − (dxz + dyz)/2 − dz² is +0.04, with z along the axis of Vzz. These counts move charge from anions to cations, so they compare only between sites with like neighbours, and to about 0.03 electron. A positive imbalance makes Vzz more positive, but uneven p orbitals, which aren't counted, often outweigh it.", "At Sr1, Ag1 and Ag2, a coarser mesh of k-points may change the gradient by up to a quarter, or by 0.04 × 10²¹ V/m² where it is small."]}, "run_times": {"this_property": ["Our DFT code, r²SCAN single point with electric field gradients (12 atoms, 864 k-points): 10 s on 16 vCPUs (AMD EPYC).", "Our DFT code, r²SCAN single point with electric field gradients (12 atoms, 392 k-points): 58 s on 4 vCPUs (Intel Xeon).", "Our DFT code, r²SCAN single point (12 atoms, 392 k-points): 67 s on 4 vCPUs (Intel Xeon).", "Together these used 11 vCPU-minutes."]}}